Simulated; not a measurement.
{"formula": "Cu2Te2O5Br2", "space_group": "P-4", "property": "altermagnetism and spin splitting", "method": {"name": "r²SCAN+U (U = 3 eV on Cu)", "program": "dft", "known_error": "Its classing of a given order agreed with a second analysis for all 137 antiferromagnets in our tests, so it is as sure as the calculated order and structure."}, "notes": ["In the calculated order, spins are opposed in half of the Cu–Cu pairs at 3.16 Å and in all at 3.51 Å. The real crystal's pattern can be another.", "The values leave out spin–orbit coupling.", "The remaining notes are on the crystal's structure and ground state.", "In our tests on ten oxides and oxychlorides of divalent Cu, the gap in r²SCAN with a U missed measured ones by 0.4 eV on average, and was from 1.0 too narrow to 0.4 too wide.", "r²SCAN+U can choose the wrong magnetic order, or give one to a crystal that really has none."], "values": {"is_altermagnet": false, "largest_spin_moment_within_a_sphere_μB": 0.66, "best_other_order_less_best_altermagnet_meV_per_magnetic_atom": -1.4}, "measured": ["Measured: ordered moment 0.395 μB (single crystal, for Cu, 2 K, single-crystal neutron diffraction).", "Measured: ordered moment 0.478 μB (for Cu, 2 K, powder neutron diffraction)."], "structure": {"cell": {"a": 7.913, "c": 6.376}, "sites": [["Cu", "4h", 0.0341, 0.2189, 0.153], ["Te", "4h", 0.1347, 0.3178, 0.6345], ["Br", "4h", 0.2615, 0.4145, 0.1812], ["O", "2g", 0, 0.5, 0.7514], ["O", "4h", 0.0338, 0.746, 0.4417], ["O", "4h", 0.0638, 0.1687, 0.8548]], "relaxed_in": "r²SCAN+U (U = 3 eV on Cu)", "starting_structure": "a measured one from the Crystallography Open Database"}, "ground_state": {"method": "r²SCAN+U", "program": "dft", "energy_above_hull_meV_per_atom": 0, "magnetic_order": "antiferromagnetic"}, "notes_on_the_results": {"notes": ["It isn't an altermagnet, since a translation takes one spin's atoms to the other's, which makes the two spins' bands the same at every k-point. Of the orders that were searched, the best altermagnet lies 1.4 meV per Cu higher. That compares the best order of each sort on the structure and k-points of the search's rougher runs, and so leaves out what each gains by relaxing. The two oppose about the same shares of the near pairs of spins, so a list of orders by those shares may show them as one."]}}